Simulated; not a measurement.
{"formula": "ScMg2Pt9", "space_group": "P4/mmm", "property": "Bader charges", "method": {"name": "r²SCAN, with Bader's analysis of the density", "program": "our DFT code", "known_error": "In our tests on over 100 crystals, our DFT code's and VASP's mean charges of an element differed by 0.01 e in the median, and by about 0.3 e at most, in perchlorates, where our DFT code's match a calculation with all the electrons."}, "notes": ["A Bader charge is not an oxidation state: in a salt it's usually smaller, and in an alloy it also counts how the atoms share the space.", "Our own script averages the atoms' charges, and gives any maximum of the density on a bond between two like atoms of a non-metal or metalloid to those atoms.", "Electrons between the atoms, as in an electride, count as an atom's unless the density has a maximum there.", "The values leave out spin–orbit coupling."], "values": {"mean_charges_e": {"Sc": 1.71, "Mg": 1.66, "Pt": -0.56}, "mean_basin_volumes_Å3": {"Sc": 9.0, "Mg": 4.9, "Pt": 18.4}}, "structure": {"cell": {"a": 3.946, "c": 11.826}, "sites": [["Sc", "1a", 0, 0, 0], ["Mg", "2g", 0, 0, 0.3359], ["Pt", "1c", 0.5, 0.5, 0], ["Pt", "2e", 0, 0.5, 0.5], ["Pt", "2h", 0.5, 0.5, 0.3342], ["Pt", "4i", 0, 0.5, 0.1689]], "relaxed_in": "r²SCAN", "starting_structure": "a calculated one from the Alexandria database"}, "ground_state": {"method": "r²SCAN", "program": "our DFT code", "energy_above_hull_meV_per_atom": 1, "magnetic_order": "none"}, "run_times": {"this_property": ["Our DFT code, r²SCAN single point with Bader charges (12 atoms, 486 k-points): 29 s on 4 vCPUs (AMD EPYC)."]}}